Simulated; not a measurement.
{"formula": "MoS2", "space_group": "P6_3/mmc", "property": "a dopant's or impurity's charge states, levels and formation energy", "of": {"defect": "Si on S's site"}, "series": ["Guests on S's site in MoS2 (P6_3/mmc)", "Si on S's site in different crystals"], "results": {"r²SCAN+rVV10": {"method": {"name": "r²SCAN+rVV10 supercell at one k-point, searched from several starting structures in PBEsol, corrected for its size, and set against HSE06's band edges", "program": "VASP 6.6.1 for the supercells and the alignment of the band edges, and our DFT code for the host's permittivities, gap in HSE06 and competing phases, with our own scripts for the search, the relaxations and the size correction", "known_error": "As it's run here, against 16 measured levels of s and p elements on a site (12 in Si or Ge), this method was 0.09 eV off on average, or 7% of the gap (34% at worst), where guessing mid-gap is 31% off. That passed our mark. It gave no value for 2 more. The tests of the method as it's run here weren't blind: the calculation, and our rules for which values count, were refined after results on those cases had been seen, though nothing was fitted to them. Formation energies were checked only for 8 interstitial 3d metals in Si, and were 0.43 eV (16%) from measured ones on average, and mostly too low.", "formation_energies": "They are VASP's, all lowered by 0.01 eV, which is our DFT code's difference from it on single points at a charge of −1, each with its own elements. That is because VASP's PAW files here are lighter."}, "values": {"host_band_gap_in_HSE06_eV": 1.48, "stable_charges": [0, -1, -2], "transition_levels": [{"charges": "0/-1", "above_valence_band_eV": 0.14, "below_conduction_band_eV": 1.34}, {"charges": "-1/-2", "above_valence_band_eV": 1.16, "below_conduction_band_eV": 0.32}], "formation_energy_with_fermi_level_at_valence_band_top_eV": {"+1": 3.17, "0": 2.93, "-1": 3.06, "-2": 4.22}, "formation_energy_with_fermi_level_in_mid_gap_eV": 2.32, "growth_for_these_energies": {"favours_the_defect": "most", "chemical_potentials_from_elements_at_0_K_eV": {"Si": -0.59, "S": -1.33}, "in_equilibrium_with": ["solid MoSi₂ from the Materials Project"]}, "unpaired_electrons": {"0": 2, "-1": 1, "-2": 0}}, "bader_charges": {"method": "Bader's partition of r²SCAN+rVV10's density in our DFT code, on VASP's structures and spins, in units of e. They are usually much smaller than formal charges.", "by_the_cell's_charge": {"0": {"guest": 0.19, "atom_that_it_replaces": -0.66, "nearest_neighbours": [{"element": "Mo", "count": 3, "mean_charge": 1.1, "in_the_perfect_crystal": 1.32}]}, "−1": {"guest": 0.15, "atom_that_it_replaces": -0.66, "nearest_neighbours": [{"element": "Mo", "count": 3, "mean_charge": 1.06, "in_the_perfect_crystal": 1.32}]}, "−2": {"guest": 0.04, "atom_that_it_replaces": -0.66, "nearest_neighbours": [{"element": "Mo", "count": 3, "mean_charge": 1.05, "in_the_perfect_crystal": 1.32}]}}}, "second_code": {"method": "Our DFT code repeated the stable states in r²SCAN+rVV10 as single points on VASP's structures and spins, with its own PAW files and its own energies of the elements. It then searched each for a lower electronic state, with the spin free and the atoms held. The structures, the band edges, any change in a larger supercell and any hydrogen-like estimate are taken from the first calculation, so those aren't checked.", "levels_above_valence_band": {"(0/−1)": {"VASP_eV": 0.14, "dft_eV": 0.13, "difference_as_percent_of_the_gap": -0.6}, "(−1/−2)": {"VASP_eV": 1.16, "dft_eV": 1.16, "difference_as_percent_of_the_gap": -0.5}}, "formation_energy_from_the_elements_in_mid_gap": {"VASP_eV": 3.08, "dft_eV": 3.07, "difference_as_percent": -0.4}, "search_by_charge": {"0": "It found a state 0.08 eV below its first run, with opposed moments and no net spin.", "−1": "It found no state more than 0.05 eV lower.", "−2": "It found no state more than 0.05 eV lower."}}, "g0w0": {"method": "Our DFT code ran G₀W₀ from r²SCAN, without spin–orbit coupling, on the host's own cell, with a k-mesh of 5×5×2, and on the defect's closed shells, with the supercell's 54 sites and one k-point. A closed shell's quasiparticle gives the level with the atoms held, and our own code corrects that for the cell's size, taking its charge as a point. It also adds the change that treating the layers as dielectric slabs makes to r²SCAN+rVV10's level in that cell. VASP's energy of the relaxation that follows is added where an electron leaves, and subtracted where one arrives. A level that takes several electrons at once is the mean of its steps. These levels weren't converged in the cell's size or checked against measurements, and a d or f level can depend strongly on the functional from which G₀W₀ starts.", "host's_gap_eV": 1.41, "levels": {"(−1/−2)": {"r²SCAN+rVV10's_level_as_percent_of_HSE06's_gap": 79, "G₀W₀'s_level_above_its_valence_band_eV": 1.18, "as_percent_of_its_gap": 84, "steps": [{"from_charge": -2, "to_charge": -1, "G₀W₀'s_level_with_the_atoms_held_eV": 1.04, "r²SCAN+rVV10's_relaxation_energy_eV": 0.14}]}}}}, "HSE06": {"method": {"name": "HSE06 supercell at one k-point, with the atoms relaxed from where r²SCAN+rVV10 left them after a search in PBEsol, and corrected for its size", "program": "Our DFT code, after the semilocal runs in VASP 6.6.1, with our own scripts for the search, the relaxations and the size correction", "known_error": "As it's run here, against 18 measured levels of s and p elements on a site (13 in Si or Ge), this method was 0.08 eV off on average, or 9% of the gap (36% at worst), and mostly too high, where guessing mid-gap is 32% off. That passed our mark. The tests of the method as it's run here weren't blind: the calculation, and our rules for which values count, were refined after results on those cases had been seen, though nothing was fitted to them."}, "values": {"host_band_gap_eV": 1.35, "stable_charges": [0, -1, -2], "transition_levels": [{"charges": "0/-1", "above_valence_band_eV": 0.23, "below_conduction_band_eV": 1.11}, {"charges": "-1/-2", "above_valence_band_eV": 1.1, "below_conduction_band_eV": 0.25}]}, "second_code": {"method": "For a random sample, VASP repeated this study in HSE06 with its own PAW files, from the same structures of r²SCAN's, which it relaxed. It shares the host's gap, the step from the supercell's k-point to the valence-band top, the permittivity and r²SCAN's changes in a larger supercell. It tried only the spins that r²SCAN had, and made no search for a lower state.", "levels_above_valence_band": {"(−1/−2)": {"dft_eV": 1.1, "VASP_eV": 1.13, "difference_as_percent_of_the_gap": 2.2}}, "differences": "The charges that come out stable in the supercell, before any doubt of them, are 0, −1, −2 in our DFT code, but −1, −2 in VASP.", "formation_energy_from_the_elements_in_mid_gap": {"dft_eV": 2.9, "VASP_eV": 2.9, "difference_as_percent": 0.0}}}, "DD-RSH-CAM": {"method": {"name": "DD-RSH-CAM supercell at one k-point, with the atoms relaxed from where r²SCAN+rVV10 left them after a search in PBEsol, and corrected for its size", "program": "Our DFT code, after the semilocal runs in VASP 6.6.1, with our own scripts for the search, the relaxations and the size correction", "known_error": "As it's run here, against 16 measured levels of s and p elements on a site (13 in Si or Ge), this method was 0.10 eV off on average, or 10% of the gap (42% at worst), and mostly too high, where guessing mid-gap is 31% off. That passed our mark. It gave no value for 2 more. The tests of the method as it's run here weren't blind: the calculation, and our rules for which values count, were refined after results on those cases had been seen, though nothing was fitted to them."}, "values": {"host_band_gap_eV": 1.38, "stable_charges": [0, -1, -2], "transition_levels": [{"charges": "0/-1", "above_valence_band_eV": 0.28, "below_conduction_band_eV": 1.09}, {"charges": "-1/-2", "above_valence_band_eV": 1.06, "below_conduction_band_eV": 0.32}]}, "second_code": {"method": "For a random sample, VASP repeated this study in DD-RSH-CAM with its own PAW files, from the same structures of r²SCAN's, which it relaxed. It shares the host's gap, the step from the supercell's k-point to the valence-band top, the permittivity and r²SCAN's changes in a larger supercell. It tried only the spins that r²SCAN had, and made no search for a lower state.", "levels_above_valence_band": {"(0/−1)": {"dft_eV": 0.28, "VASP_eV": 0.03, "difference_as_percent_of_the_gap": -18.2}, "(−1/−2)": {"dft_eV": 1.06, "VASP_eV": 1.11, "difference_as_percent_of_the_gap": 3.4}}, "differences": "At a charge of 0 the state has 0 unpaired electrons in our DFT code, but 2 unpaired electrons in VASP."}}}, "formation_energy_from_the_elements_in_mid_gap": {"about": "The guest comes from its element at 0 K, and any atom that it replaces returns to its own, so no compound limits their chemical potentials. The Fermi level is in the middle of HSE06's gap, and each method has its own lowest charge there. The elements have r²SCAN's structures and magnetic orders in each method, but for weak moments and moves worth under 0.05 eV, and any change that r²SCAN found in a larger supercell is added in each. Unless it's noted otherwise, the r²SCAN and rev-vdW-DF2 values are VASP's, shifted by our DFT code's difference from it on single points in r²SCAN. The HSE06 value comes from the same code and supercells as its levels, with no dispersion forces. The rev-vdW-DF2 value comes from single points in VASP on r²SCAN's structures and spins, at each charge within 0.5 eV of the lowest in r²SCAN. HSE06's and rev-vdW-DF2's formation energies haven't been checked against measurements.", "r²SCAN+rVV10": {"program": "VASP, shifted towards our DFT code", "charge": -1, "energy_eV": 3.07}, "HSE06": {"program": "our DFT code", "charge": -1, "energy_eV": 2.9, "by_charge_with_fermi_level_at_valence_band_top_eV": {"0": 3.34, "−1": 3.58, "−2": 4.68}}, "rev-vdW-DF2": {"program": "VASP, shifted towards our DFT code", "charge": -1, "energy_eV": 2.88}, "agreement": {"on_the_sign": "they agree", "spread_eV": 0.19, "spread_as_percent_of_the_mean_size": 6}}, "explaining_quantities": {"about": "These are for the first supercell, and the charges that came out stable, except those whose energy is only an estimate. Each functional relaxes from the last one's structure, and stops once it's predicted to gain under 8 meV more (16 in r²SCAN, after its first step), so distances may be a few hundredths of an Å off its own minimum, or still the last one's. One k-point can split bonds that should be equal, by as much as 6% for a soft centre in a narrow gap, and so a splitting of that size doesn't show a real distortion. A guest's move off its site may be false too. Orbitals are Kohn–Sham ones at the supercell's one k-point, which misses the band edges, and count from that functional's own valence-band top with no correction for the cell's charge, so they aren't transition levels. The nearest atoms needn't all be bonded.", "host_band_edges_on_r²SCAN+rVV10's_structure_with_the_mean_potentials_aligned": {"r²SCAN+rVV10": {"valence_band_top_eV": 0.0, "conduction_band_bottom_eV": 1.02}, "HSE06": {"valence_band_top_eV": -0.29, "conduction_band_bottom_eV": 1.19}}, "host_static_permittivity_in_r²SCAN_principal_values": [5.8, 14.8, 14.8], "r²SCAN+rVV10": {"moments_and_shares": "within VASP's atomic spheres", "nearest_atoms_of_the_replaced_atom_Å": {"Mo": [2.4, 2.4, 2.4]}, "by_charge": {"0": {"nearest_atoms_Å": {"Mo": [2.46, 2.53, 2.56]}, "guest_off_its_site_Å": 0.19, "largest_move_of_a_host_atom_Å": 0.07, "the_cell's_moment_μB": 2, "moment_on_the_guest_μB": 0.31, "highest_filled_orbital": {"eV": -0.17, "percent_on_the_guest": 6}, "lowest_empty_orbital": {"eV": -0.1, "percent_on_the_guest": 10}}, "-1": {"nearest_atoms_Å": {"Mo": [2.46, 2.47, 2.48]}, "guest_off_its_site_Å": 0.1, "largest_move_of_a_host_atom_Å": 0.07, "the_cell's_moment_μB": 1, "moment_on_the_guest_μB": 0.23, "highest_filled_orbital": {"eV": 0.14, "percent_on_the_guest": 9}, "lowest_empty_orbital": {"eV": 0.91, "percent_on_the_guest": 18}}, "-2": {"no_atom_moved_in_this_functional": true, "nearest_atoms_Å": {"Mo": [2.54, 2.55, 2.56], "S": [3.16, 3.16, 3.16, 3.16, 3.17, 3.17]}, "guest_off_its_site_Å": 0.23, "largest_move_of_a_host_atom_Å": 0.04, "the_cell's_moment_μB": 0, "highest_filled_orbital": {"eV": 0.52, "percent_on_the_guest": 19}, "lowest_empty_orbital": {"eV": 1.23, "percent_on_the_guest": 0}}}}, "HSE06": {"moments_and_shares": "Hirshfeld's and Voronoi's, in our DFT code", "nearest_atoms_of_the_replaced_atom_Å": {"Mo": [2.39, 2.39, 2.39]}, "by_charge": {"0": {"nearest_atoms_Å": {"Mo": [2.39, 2.4, 2.42], "S": [2.96]}, "guest_off_its_site_Å": 0.02, "largest_move_of_a_host_atom_Å": 0.13, "the_cell's_moment_μB": 0, "highest_filled_orbital": {"eV": -0.34, "percent_on_the_guest": 7}, "lowest_empty_orbital": {"eV": 0.7, "percent_on_the_guest": 33}}, "-1": {"nearest_atoms_Å": {"Mo": [2.45, 2.46, 2.46]}, "guest_off_its_site_Å": 0.08, "largest_move_of_a_host_atom_Å": 0.07, "the_cell's_moment_μB": 1, "moment_on_the_guest_μB": 0.47, "highest_filled_orbital": {"eV": 0.15, "percent_on_the_guest": 17}, "lowest_empty_orbital": {"eV": 1.36, "percent_on_the_guest": 30}}, "-2": {"no_atom_moved_in_this_functional": true, "nearest_atoms_Å": {"Mo": [2.53, 2.54, 2.55], "S": [3.16, 3.16, 3.16, 3.16]}, "guest_off_its_site_Å": 0.23, "largest_move_of_a_host_atom_Å": 0.04, "the_cell's_moment_μB": 0, "highest_filled_orbital": {"eV": 0.61, "percent_on_the_guest": 32}, "lowest_empty_orbital": {"eV": 1.58, "percent_on_the_guest": 0}}}}, "DD-RSH-CAM": {"moments_and_shares": "Hirshfeld's and Voronoi's, in our DFT code", "nearest_atoms_of_the_replaced_atom_Å": {"Mo": [2.39, 2.39, 2.39]}, "by_charge": {"0": {"nearest_atoms_Å": {"Mo": [2.4, 2.41, 2.42], "S": [2.97]}, "guest_off_its_site_Å": 0.03, "largest_move_of_a_host_atom_Å": 0.12, "the_cell's_moment_μB": 0, "highest_filled_orbital": {"eV": -0.32, "percent_on_the_guest": 8}, "lowest_empty_orbital": {"eV": 0.72, "percent_on_the_guest": 32}}, "-1": {"nearest_atoms_Å": {"Mo": [2.45, 2.46, 2.47]}, "guest_off_its_site_Å": 0.09, "largest_move_of_a_host_atom_Å": 0.07, "the_cell's_moment_μB": 1, "moment_on_the_guest_μB": 0.44, "highest_filled_orbital": {"eV": 0.17, "percent_on_the_guest": 20}, "lowest_empty_orbital": {"eV": 1.28, "percent_on_the_guest": 32}}, "-2": {"no_atom_moved_in_this_functional": true, "nearest_atoms_Å": {"Mo": [2.53, 2.54, 2.55], "S": [3.16, 3.16, 3.16, 3.16]}, "guest_off_its_site_Å": 0.23, "largest_move_of_a_host_atom_Å": 0.04, "the_cell's_moment_μB": 0, "highest_filled_orbital": {"eV": 0.59, "percent_on_the_guest": 32}, "lowest_empty_orbital": {"eV": 1.6, "percent_on_the_guest": 0}}}}}, "structure": {"host": {"relaxed_in": "r²SCAN+rVV10", "relaxed_by": "our DFT code", "cell": {"a": 3.173, "c": 12.436}, "sites": [["Mo", "2c", "1/3", "2/3", 0.25], ["S", "4f", "1/3", "2/3", 0.6249]], "starting_structure": "a measured one from the Crystallography Open Database"}, "defect_in_r²SCAN+rVV10": {"supercell_vectors_Å": [[9.52, 0.0, 0.0], [4.76, 8.244, 0.0], [0.0, 0.0, 12.436]], "the_16_nearest_atoms_from_the_guest_by_charge_Å": {"0": [["Mo", -1.56, -0.87, 1.69], ["Mo", 1.67, -0.85, 1.7], ["Mo", 0.08, 1.91, 1.7], ["S", -1.54, -2.7, 0.12], ["S", -3.13, 0.04, 0.12], ["S", 1.63, -2.68, 0.14], ["S", -1.53, 2.78, 0.14], ["S", 0.05, 0.05, 3.21], ["S", 3.22, 0.06, 0.13], ["S", 1.64, 2.79, 0.13], ["S", -1.53, -0.86, -2.91], ["S", 1.63, -0.86, -2.91], ["S", 0.05, 1.87, -2.91], ["Mo", 0.04, -3.6, 1.68], ["Mo", -3.12, 1.87, 1.69], ["Mo", 3.22, 1.88, 1.69]], "-1": [["Mo", -1.61, -0.93, 1.62], ["Mo", 1.61, -0.93, 1.62], ["Mo", 0.0, 1.87, 1.63], ["S", 0.0, 0.0, 3.14], ["S", 3.17, 0.0, 0.06], ["S", 1.58, 2.74, 0.06], ["S", -3.17, 0.0, 0.06], ["S", -1.59, -2.75, 0.06], ["S", -1.59, 2.75, 0.07], ["S", 1.58, -2.76, 0.07], ["S", -1.57, -0.91, -2.98], ["S", 0.01, 1.83, -2.99], ["S", 1.59, -0.91, -2.98], ["Mo", 3.18, 1.83, 1.61], ["Mo", 0.0, -3.67, 1.62], ["Mo", -3.18, 1.83, 1.62]], "-2": [["Mo", -1.58, -0.91, 1.77], ["Mo", 1.59, -0.91, 1.77], ["Mo", 0.0, 1.85, 1.77], ["S", 3.15, 0.0, 0.21], ["S", -3.16, 0.0, 0.2], ["S", -1.58, -2.73, 0.2], ["S", 1.58, 2.73, 0.21], ["S", 1.57, -2.74, 0.22], ["S", -1.59, 2.74, 0.22], ["S", 0.0, 0.0, 3.29], ["S", -1.57, -0.91, -2.84], ["S", 1.58, -0.9, -2.85], ["S", 0.0, 1.82, -2.85], ["Mo", 0.0, -3.67, 1.76], ["Mo", -3.18, 1.84, 1.76], ["Mo", 3.18, 1.84, 1.76]]}}}, "notes": {"on all the methods": ["Charges from +2 to −2 were calculated, in a supercell of 54 atoms whose images lie 9.5 Å apart. There, at one mean-value k-point, away from Γ, VASP relaxed 50 defect structures with PBEsol, and then, with r²SCAN+rVV10, the best at each charge that the defect held. A relaxation stops, often at its first step in the second functional, once it is predicted to gain under 4 meV more in the first or 8 meV in the second (16 after its first step), and that gain is counted. One that runs out of steps may have up to 50 meV left. The size correction (after Kumagai and Oba) uses a static permittivity of 5.8 to 14.8 by axis. That correction takes the crystal as uniform, and served for the search's comparisons of sites, structures and spins in PBEsol and r²SCAN+rVV10, and for relaxation energies. For the formation energies and levels it was then replaced, in each functional and supercell, by a like correction for a Gaussian charge in a stack of dielectric slabs, one for each layer, with 0.7 Å of vacuum between them and the same overall permittivities. That includes a dipole across the nearest gap between layers, whose size was matched to the far atoms' potentials. None of the tests against measurements used the slabs. Of the structures in PBEsol, 32 began from random distortions, at charges of +1, 0, −1 and −2. Where PBEsol left other forms near the best there, the lowest few were relaxed in r²SCAN+rVV10 too. That stage found no clearly lower state that is counted.", "With r²SCAN+rVV10, VASP also ran the states that are stable or nearly so in a larger supercell, of 114 atoms whose images lie 13.8 Å apart, but at a charge of 0, a carrier that was held in the first cell didn't stay localised there by our test, which can be too strict. So they all keep the first cell's energies, of which that state's is less sure than usual.", "Only the nearest neighbours are listed, so longer bonds may be left out.", "Every value leaves out spin–orbit coupling, which in r²SCAN+rVV10 hardly changes the host's gap.", "The host was relaxed with its symmetry kept. On a coarser k-mesh that both codes took, VASP's gap with the supercell's PAW files differs from our DFT code's in HSE06 by +0.013 eV (+0.9%), and in DD-RSH-CAM by +0.011 eV (+0.7%).", "DD-RSH-CAM's share of exact exchange comes from the electronic permittivity in r²SCAN, and wasn't made self-consistent. Fitted to the screening in the random-phase approximation on r²SCAN's bands, its inverse range is 1.39 Å⁻¹.", "The search can still miss a lower structure. In 91 settled defects of a random sample, twelve further random starting structures at each charge that they held lowered the least energy at some Fermi level by over 0.1 eV in 11, in r²SCAN's first supercell. The median of those falls was 0.4 eV (17% of the gap), and the largest 1.9 eV. Counting unstable charges too, 27 of 424 states fell by over 0.1 eV. This record's values include no such further random structures.", "These energies are the first supercell's alone, at one k-point. ", "To scale any error here, 0.1 eV is 6.8% of this crystal's gap in HSE06. The tests and other runs of ours that the methods' notes cite mostly used earlier builds of the programs."], "on r²SCAN+rVV10": ["At a charge of 0, r²SCAN+rVV10 in our DFT code has a state with opposed moments and no net spin that lies 0.08 eV lower on the same structure. It has a carrier in a wide orbital, which that functional's narrow gap favours, so it may be false.", "At a charge of 0, HSE06's search found another spin lower, by up to 0.28 eV. That may not have been run or counted in r²SCAN, so its energy there may be too high, and a level wrong or missing.", "Unless it is said below, a deep level stays put while those edges move, so its depth changes by that edge's shift.", "Where one more hole or electron leaves the structure and the other spins much as they were, the number of such carriers that are taken to move with their band edge grows by at most one, and beyond the stable charges it doesn't fall. ", "No positive state was found to be stable in the gap (though the crossing (+1/0) lies only 0.25 eV inside the valence band).", "At a charge of −2, it has 3 Mo at 2.55 Å, where S had 3 Mo at 2.40 Å. At a charge of −1, with one unpaired electron and 33% of the atoms' spin on one Si, it has 3 Mo at 2.47 Å, where S had 3 Mo at 2.40 Å. At a charge of 0, with two unpaired electrons and 62% of the atoms' spin on two Mo and one Si, it has 3 Mo at 2.46 to 2.56 Å, where S had 3 Mo at 2.40 Å.", "By the forces that set off that motion, the phonons' mean energy is 39 meV, and so the Huang–Rhys factor is 3.5. That makes the band 0.17 eV wide at half its height in the cold, and 0.22 eV at 300 K. The two states' parabolas cross 1.9 eV up, which is the classical barrier to capture without light. Any error in HSE06's gap passes into these energies. Stiff modes rule the phonons' mean energy, so the Huang–Rhys factor is a lower bound. In our tests of an earlier version of this method in GaN, emission peaks were 0.15 to 0.9 eV too low, or 4 to 26% of its gap. This capture's relaxation rests on one k-point in the first supercell, and has no usable check on more. ", "Each layer's mean position in its plane was held, since in a supercell one defect can make whole layers slide, as it couldn't in a large crystal.", "At a charge of +1, where it isn't stable, the last carriers may be the band's own, which only so small a cell holds near the defect.", "The chemical potentials rest on energies at 0 K in r²SCAN+rVV10, by our DFT code, of the elements, the host and any competing phases, each relaxed within its symmetry and searched for lower magnetic states in small cells. Those phases were picked from lists of known and predicted crystals by earlier calculations and learned potentials' estimates, so one may have been missed. Unmeasured cells that seem to be only the host with a little of the guest weren't counted.", "The formation energy depends only on the difference between the two chemical potentials, and other pairs may give the same."], "on HSE06": ["Our DFT code then relaxed the perfect cell and four of the defect's structures in HSE06, on the same lattice but without dispersion forces. The perfect cell's atoms moved by up to 0.02 Å, which gained 0.14 eV, and the defect's structures were given the same moves beforehand. The valence-band top and the gap of 1.35 eV are HSE06's by our DFT code for the crystal's own cell, whose atoms were relaxed likewise, but on a k-mesh and with its symmetry kept. That narrowed the gap by 0.13 eV.", "At each structure's end our DFT code searched for a lower electronic state, with the net spin free. The atoms were held in that search, so it can miss a state that is lower only once they have moved. At a charge of 0 the state that counts is that search's, with no net spin, and lies 0.28 eV below the state with two unpaired electrons from which the search began, which is part of its gain on relaxing.", "As the Fermi level rises through the gap, the defect's charge goes from 0 to −1, then −2. (0/−1) lies 0.23 eV above the valence-band top and 1.11 eV below the conduction-band bottom. (−1/−2) lies 1.10 eV above the valence-band top and 0.25 eV below the conduction-band bottom. No positive state was found to be stable in the gap (though the crossing (+1/0) lies only 0.38 eV inside the valence band).", "At a charge of −2, it has 3 Mo at 2.54 Å, where S had 3 Mo at 2.39 Å. At a charge of −1, with one unpaired electron and 45% of the atoms' spin on one Si, it has 3 Mo at 2.46 Å, where S had 3 Mo at 2.39 Å. At a charge of 0, it has 3 Mo at 2.40 Å, where S had 3 Mo at 2.39 Å.", "The defect's own relaxation in HSE06 gained 0.03 eV at +1, 0.28 eV at 0, 0.01 eV at −1 and 0.00 eV at −2.", "At a charge of −2 the defect can capture a hole from the valence-band top, which frees 1.10 eV. The atoms then move, by 1.2 amu^½ Å in mass-weighted distance, and give 0.16 eV to phonons, so the emission peaks at 0.94 eV. By the forces that set off that motion, the phonons' mean energy is 39 meV, and so the Huang–Rhys factor is 4.1. That makes the band 0.19 eV wide at half its height in the cold, and 0.23 eV at 300 K. The two states' parabolas cross 1.4 eV up, which is the classical barrier to capture without light. Any error in HSE06's gap passes into these energies. Stiff modes rule the phonons' mean energy, so the Huang–Rhys factor is a lower bound. This hybrid's light, as it's calculated here, wasn't checked against measurement. This capture's relaxation rests on one k-point in the first supercell, and has no usable check on more. ", "Each layer's mean position in its plane was held, since in a supercell one defect can make whole layers slide, as it couldn't in a large crystal. That near the conduction-band bottom, and at so high a charge, (−1/−2) may not lie in the gap at all, given the error of the correction for the cell's size."], "on DD-RSH-CAM": ["In DD-RSH-CAM the two codes differ on the level (0/−1) by 0.25 eV, or 18% of the gap.", "Our DFT code then relaxed the perfect cell and four of the defect's structures in DD-RSH-CAM, on the same lattice but without dispersion forces. The perfect cell's atoms moved by up to 0.02 Å, which gained 0.14 eV, and the defect's structures were given the same moves beforehand. That narrowed the gap by 0.11 eV. DD-RSH-CAM's share of exact exchange falls from 100% at short range to 8% at long range, which is the inverse of the crystal's electronic permittivity, and is half way between at 0.3 Å. Where a band edge is made of d levels whose shell isn't full, DD-RSH-CAM's gap can be far too wide: by 1 to 3 eV in the monoxides from MnO to NiO (Liu et al., 2020, J. Phys.: Condens. Matter 32, 015502). In our tests it is 0.7 eV too wide in TiO₂, whose shell is empty, and in LiCoO₂, whose cobalt has no moment, it is 6.5 eV where HSE06 gives 4.2.", "At each structure's end our DFT code searched for a lower electronic state, with the net spin free. The atoms were held in that search, so it can miss a state that is lower only once they have moved. At a charge of 0 the state that counts is that search's, with no net spin, and lies 0.28 eV below the state with two unpaired electrons from which the search began, which is part of its gain on relaxing.", "No positive state was found to be stable in the gap (though the crossing (+1/0) lies only 0.32 eV inside the valence band).", "That puts (0/−1) 1.34 eV and (−1/−2) 0.32 eV below HSE06's conduction-band bottom.", "At a charge of −2, it has 3 Mo at 2.54 Å, where S had 3 Mo at 2.39 Å. At a charge of −1, with one unpaired electron and 42% of the atoms' spin on one Si, it has 3 Mo at 2.46 Å, where S had 3 Mo at 2.39 Å. At a charge of 0, it has 3 Mo at 2.41 Å, where S had 3 Mo at 2.39 Å.", "The defect's own relaxation in DD-RSH-CAM gained 0.02 eV at +1, 0.28 eV at 0, 0.01 eV at −1 and 0.00 eV at −2.", "The atoms then move, by 1.2 amu^½ Å in mass-weighted distance, and give 0.14 eV to phonons, so the emission peaks at 0.92 eV. By the forces that set off that motion, the phonons' mean energy is 38 meV, and so the Huang–Rhys factor is 3.8. That makes the band 0.17 eV wide at half its height in the cold, and 0.22 eV at 300 K. The two states' parabolas cross 1.5 eV up, which is the classical barrier to capture without light. Any error in DD-RSH-CAM's gap passes into these energies. Stiff modes rule the phonons' mean energy, so the Huang–Rhys factor is a lower bound. This hybrid's light, as it's calculated here, wasn't checked against measurement. This capture's relaxation rests on one k-point in the first supercell, and has no usable check on more. ", "Each layer's mean position in its plane was held, since in a supercell one defect can make whole layers slide, as it couldn't in a large crystal."]}, "run_times": ["HSE06 single point, with a search for lower states, in our DFT code (54 atoms): 192 s on 8 vCPUs (AMD EPYC).", "HSE06 relaxation, with a search for lower states, in our DFT code, 5 runs (54 atoms): 106 to 1,617 s each on 8 vCPUs (AMD EPYC, Intel Xeon).", "HSE06 band edges of the host in our DFT code (6 atoms): 6 s on 16 vCPUs (AMD EPYC).", "HSE06 relaxation of the host's own cell in our DFT code (6 atoms): 13 s on 8 vCPUs (AMD EPYC).", "HSE06 band edges of the host in our DFT code (6 atoms): 16 s on 8 vCPUs (Intel Xeon).", "DD-RSH-CAM single point, with a search for lower states, in our DFT code (54 atoms): 242 s on 8 vCPUs (AMD EPYC).", "DD-RSH-CAM relaxation, with a search for lower states, in our DFT code, 5 runs (54 atoms): 112 to 1,252 s each on 8 vCPUs (AMD EPYC, Intel Xeon).", "DD-RSH-CAM band edges of the host in our DFT code (6 atoms): 6 s on 16 vCPUs (AMD EPYC).", "DD-RSH-CAM relaxation of the host's own cell in our DFT code (6 atoms): 11 s on 8 vCPUs (AMD EPYC).", "DD-RSH-CAM band edges of the host in our DFT code (6 atoms): 17 s on 8 vCPUs (Intel Xeon).", "HSE06 single point, with a search for lower states, in our DFT code (54 atoms): 13 s on one H100.", "DD-RSH-CAM single point, with a search for lower states, in our DFT code (54 atoms): 21 s on one H100.", "HSE06 single point of a reference in our DFT code, 2 runs (2 to 32 atoms): 7 to 44 s each on 8 vCPUs (AMD EPYC).", "r²SCAN+rVV10 single point, with a search for lower states, in our DFT code, 4 runs (54 atoms): 63 to 135 s each on 8 vCPUs (AMD EPYC, Intel Xeon).", "r²SCAN+rVV10 single point of a reference in our DFT code, 2 runs (2 to 32 atoms): 3 to 9 s each on 8 vCPUs (AMD EPYC, Intel Xeon).", "G₀W₀ of the host in our DFT code (6 atoms): 5 s on 32 vCPUs (AMD EPYC).", "G₀W₀ of a doped supercell in our DFT code (54 atoms): 134 s on 16 vCPUs (Intel Xeon)."]}